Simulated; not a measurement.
{"formula": "Ag2GaBO4", "space_group": "I-4", "property": "point defect", "of": {"defect": "Ga vacancy"}, "method": {"name": "HSE06 supercell at one k-point, with the atoms held where r²SCAN left them after a search in PBEsol, and corrected for its size", "program": "VASP 6.6.1, with our DFT code for the band gap and the permittivities, and pydefect 0.10.1 for the correction", "known_error": "This sort of defect wasn't checked systematically, but donors' levels deeper than 0.1 eV were 0.3 eV from measured ones on average, and anion vacancies' 0.5 eV."}, "notes": ["Charges from +3 to −3 were calculated, in a supercell of 64 atoms whose images lie 9.8 Å apart. There, at one mean-value k-point, away from Γ, VASP relaxed 30 defect structures with PBEsol, and then, with r²SCAN, the best at each charge that the defect held. A relaxation stops, often at its first step in the second functional, once it is predicted to gain under 4 meV more in the first or 8 meV in the second, and that gain is counted. One that runs out of steps may have up to 50 meV left. The size correction (after Kumagai and Oba) uses a static permittivity of 10.7 to 11.7 by axis.", "Only the nearest neighbours are listed, so longer bonds may be left out.", "The remaining notes are on the crystal's structure and ground state.", "r²SCAN puts Cu's and Ag's filled d levels too high, so such a compound's gap is typically 0.8 to 1.5 eV too narrow, and can close."], "caution": "Some of these results are doubtful; see the notes after them.", "structure": {"cell": {"a": 4.894, "c": 7.507}, "sites": [["Ag", "2a", 0, 0, 0], ["Ag", "2c", 0, 0.5, 0.25], ["Ga", "2b", 0, 0, 0.5], ["B", "2d", 0, 0.5, 0.75], ["O", "8g", 0.1277, 0.2842, 0.6385]], "relaxed_in": "r²SCAN", "starting_structure": "a calculated one from the Alexandria database"}, "values": {"host_band_gap_eV": 2.07, "stable_charges": null, "transition_levels": [{"charges": "+2/0", "above_valence_band_eV": null, "below_conduction_band_eV": null}, {"charges": "0/-1", "above_valence_band_eV": null, "below_conduction_band_eV": null}, {"charges": "-1/-2", "above_valence_band_eV": null, "below_conduction_band_eV": null}, {"charges": "-2/-3", "above_valence_band_eV": 1.77, "below_conduction_band_eV": 0.3}]}, "ground_state": {"method": "r²SCAN", "program": "our DFT code", "energy_above_hull_meV_per_atom": 77, "magnetic_order": "none"}, "notes_on_the_results": {"notes": ["VASP then ran HSE06 on eight of the defect's structures and on the perfect cell, with the atoms held. Those are the states that were stable in r²SCAN or might become so, and the hybrid hasn't tested any other charge. The valence-band top is the perfect cell's highest level, moved by r²SCAN's step from its k-point to the true top, and the gap of 2.1 eV is HSE06's by our DFT code.", "The study in r²SCAN has these doubts. The energy at a charge of +2 turns on whether one of its orbitals shifts with a band edge from r²SCAN to HSE06, so neither that nor its levels are settled. The closed shell at a charge of −1 came out unstable beside a stable open one, from whose structure it wasn't started. So a lower form or spin of it may have been missed, and its energy and levels aren't settled. That charge may be the lowest in mid-gap, so the energy there isn't settled. The closed shell at a charge of −3 didn't come out stable, but may be, since in r²SCAN the size correction and the valence-band top's move to HSE06's come to over two thirds of its level's height. Whether a charge more positive than +1 is stable isn't known, since that turns on an energy that this method can't give. The hybrid ran only on its structures, so a level beside a charge of −1 isn't settled here either.", "At a charge of +1 it was run only without spin, between two states that have spin. So a lower state there may have been missed, and the level that skips it isn't settled.", "As the Fermi level rises through the gap, the defect's charge seems to go from +2 to 0, then −1, then −2, then −3. (+2/0) isn't settled, and came out 0.49 eV above the valence-band top and 1.58 eV below the conduction-band bottom. It takes more than one electron at once (negative U), and there the charge +1 lies 0.41 eV higher. (0/−1) isn't settled, and came out 1.10 eV above the valence-band top and 0.98 eV below the conduction-band bottom. (−1/−2) isn't settled, and came out 1.30 eV above the valence-band top and 0.77 eV below the conduction-band bottom. (−2/−3) lies 1.77 eV above the valence-band top and 0.30 eV below the conduction-band bottom.", "Counting from the valence-band top, the study from r²SCAN's energies, in the same gap, has (+2/+1) at 0.61 eV; (+1/0) at 0.76 eV; (0/−2) at 1.13 eV. Not all of that study's levels are settled.", "At a charge of −3, its 4 nearest O (at first 1.85 Å away) move about 0.1 Å outwards. At a charge of −2, with one unpaired electron and 58% of the atoms' spin on four O and two Ag, its 4 nearest O (at first 1.85 Å away) move about 0.1 Å outwards. At a charge of −1, one Ag atom nearby moves 1.6 Å towards the site, and then has 4 O at 2.16 to 2.54 Å, and two O have formed a bond of 1.48 Å. At a charge of 0, with one unpaired electron and 46% of the atoms' spin on two O, one Ag atom nearby moves 1.5 Å towards the site, and then has 3 O at 2.14 to 2.38 Å, and two O have formed a bond of 1.44 Å. At a charge of +2, with one unpaired electron and 70% of the atoms' spin on three O, one Ag atom nearby moves 1.3 Å towards the site, and then has 3 O at 2.07 to 2.36 Å, and two O have formed a bond of 1.27 Å.", "At a charge of +2, HSE06 leaves a force of 2.3 eV/Å, net of any in the perfect cell, on an atom, so that state might gain up to some tenths of an eV by relaxing.", "At a charge of −1 or above, the vacancy's holes can bond the anions around it in many ways. So further starting structures brought those anions together, or moved one towards the empty site. The most promising new structures, if any, were also relaxed in r²SCAN, and count where it finds them clearly lower. A still lower one isn't ruled out. That near the conduction-band bottom, and at so high a charge, (−2/−3) may not lie in the gap at all, given the error of the correction for the cell's size."]}, "run_times": {"this_property": ["Our DFT code, r²SCAN single point (8 atoms, 5×5×5 k-mesh): 5 s on 4 vCPUs (Intel Xeon 6975P-C).", "Our DFT code, HSE06 single point with band energies (8 atoms, 6×6×6 k-mesh, bands at 2 k-points): 30 s on 16 vCPUs (AMD EPYC).", "Our DFT code, r²SCAN single point with band energies (8 atoms, 6×6×6 k-mesh, bands at 4 k-points): 11 s on 4 vCPUs (Intel Xeon Platinum 8175M).", "Our DFT code, r²SCAN DFPT Γ-point phonons, permittivity and Born charges with their ground state (8 atoms, 245 k-points, further k-points of its own for the field's response): 1.9 min on 4 vCPUs (Intel Xeon 6975P-C).", "pydefect, finite-size charge corrections, 51 runs: 1 to 4 s each on 4 vCPUs, summing to 1.9 min.", "Its runs, timed or not, include those on the perfect crystal, and the semilocal search for the defect's structures."]}}